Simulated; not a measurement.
{"guest": "F", "face": "RhAl(110)", "about": "F on the face and between the atoms under it. That bears on whether it gathers at the face of a growing film of RhAl, or is buried in it. The face was cut from the crystal with a = 2.99 Å, with Al and Rh outermost.", "coverage": "1 F atom in the cell, or 1.3 on each nm²", "method": "Plane-wave PAW DFT in VASP 6.6.1, with its usual datasets at 450 eV. rev-vdW-DF2 made the structures, from the proposals of the learned potential PET-MAD. RPBE, BEEF-vdW and r²SCAN+rVV10 are single points on those, with all lengths scaled to each one's own lattice. The face is an ideal one, in a small cell with no other defect, and energies are electronic unless they say otherwise. The slab is Al36Rh36, 10.7 Å thick with its lowest 24 atoms held, in a cell of 0.76 nm² by 24.1 Å. Its k-mesh is 3×3 for structures and 4×4 shifted for energies, which are extrapolated from a Gaussian smearing of 0.2 eV, and have a dipole correction. The slab's runs have no spin, and each state was tested for a magnet from one start in rev-vdW-DF2. Against rev-vdW-DF2's, lengths are +1.1% in RPBE, +0.7% in BEEF-vdW, -0.5% in r²SCAN+rVV10. A depth is measured from the surface that a ball of radius 4 Å traces as it rolls over the film's nuclei. An atom is on the face where that is negative, shallow down to 2.15 Å, and deep from there to 4.3 Å.", "search": "PET-MAD relaxed 144 starts of the atom, on the face and under it, and found 9 minima that leave the other atoms on their sites. DFT relaxed the lowest few of each zone, and also started in up to three shallow holes where PET-MAD has no minimum. A zone's state is the lowest that ended there. Any structure in which whole planes of the film had slid was set aside, even if lower, since these values are for the unfaulted film. PET-MAD then tried 0 bands between near minima, and 48 pushes of the atom. A top is the highest saddle that DFT converged on the lowest route that was found between two states, and was followed down on both sides. A route may begin at any site on the face whose depth is less than −0.8 Å, since moves along the face are taken to be easier. A lower state or route may exist, and a hop this near the face needn't have the bulk's barrier.", "known_errors": ["Our check against measurements, mostly quoted ones, had only lone atoms in pure metals, with no halogen and only two on a lattice site. It added the interstitials' zero-point energies. For the deepest H's energy against the enthalpy of solution in the bulk, in 14 cases (H), rev-vdW-DF2 was off by a mean 0.11 eV (24% of their mean size), and by 21% in the changes between them, which met our mark. The first figure is 42% in RPBE, 52% in BEEF-vdW and 23% in r²SCAN+rVV10. For the face's state against the deepest, beside the enthalpy of segregation, in 15 cases (C, S, Si and H), rev-vdW-DF2 was off by a mean 0.29 eV (23% of their mean size), and by 56% in the changes between them, which missed our mark. The first figure is 25% in RPBE, 25% in BEEF-vdW and 30% in r²SCAN+rVV10. Those on a lattice site were off by 0.70 eV (50%) and 0.75 eV (79%), against measurements that we had marked beforehand as weak.", "For the barriers against measured ones, most of which are of diffusion in the bulk and were set beside the inner hop's, in 15 cases (C, H, N and O), rev-vdW-DF2 was off by a mean 0.24 eV (18% of their mean size), and by 34% in the changes between them, which missed our mark. The first figure is 17% in RPBE, 19% in BEEF-vdW and 19% in r²SCAN+rVV10.", "In random samples, the differences between a case's states and tops moved by a mean 0.01 eV (1% of their mean size) and at most 0.10 eV, in 174 cases, with two more k-points each way in rev-vdW-DF2. Lone atoms' formation energies then moved by a mean 0.01 eV (1% of their mean size) and at most 0.14 eV, in 171 cases. The Bader charges' grid wasn't tested.", "Our DFT code, a second code with its own datasets, differed on the energies between states and tops by a mean 0.02 eV (1% of their mean size) and at most 0.14 eV, in 122 cases, and in r²SCAN+rVV10 by a mean 0.02 eV (1% of their mean size) and at most 0.15 eV, in 122 cases. It didn't repeat the formation energies.", "On lattice sites, a larger slab moved those differences in rev-vdW-DF2 by a mean 0.11 eV (13% of their mean size) and at most 0.53 eV, in 18 cases, and the formation energies by a mean 0.09 eV (5% of their mean size) and at most 0.59 eV, in 20 cases.", "Between the atoms, a larger slab moved those differences in rev-vdW-DF2 by a mean 0.08 eV (4% of their mean size) and at most 0.37 eV, in 9 cases, and the formation energies by a mean 0.05 eV (4% of their mean size) and at most 0.20 eV, in 9 cases.", "With three times the starts, on the same potential, 1 of 119 states and 1 of 15 tops were new or over 0.05 eV lower."], "states": {"on the face": {"formation_energy_eV": {"from": "HF less ½ H2, in the gas", "rev-vdW-DF2": -0.89, "RPBE": -0.74, "BEEF-vdW": -0.99, "r²SCAN+rVV10": -0.95, "range": "0.25 eV, 28% of their mean size", "signs": "agree"}, "in_rev-vdW-DF2": {"depth_Å": -1.71, "height_over_the_clean_face's_outermost_atoms_Å": 1.97, "nearest_neighbours_Å": {"Al": [1.71]}, "bader_charge_e": -0.85, "largest_move_of_a_film_atom_Å": 0.27, "strain_energy_of_the_film_without_its_guests_on_the_structures_mesh_eV": 0.15, "wavenumbers_cm-1": "126i 116i 543", "it_and_its_neighbours_Å": "F 0.00 0.00 1.97; Al -0.08 -0.06 0.27"}}, "shallow": "No minimum was found that leaves the other atoms on their sites. DFT's starts there ended 3 on the face.", "deep": {"formation_energy_eV": {"from": "HF less ½ H2, in the gas", "rev-vdW-DF2": 3.62, "RPBE": 3.98, "BEEF-vdW": 3.6, "r²SCAN+rVV10": 3.78, "range": "0.38 eV, 10% of their mean size", "signs": "agree"}, "energy_over_that_on_the_face_eV": {"rev-vdW-DF2": 4.52, "RPBE": 4.73, "BEEF-vdW": 4.6, "r²SCAN+rVV10": 4.74, "range": "0.22 eV, 5% of their mean size", "signs": "agree"}, "in_rev-vdW-DF2": {"depth_Å": 2.8, "height_over_the_clean_face's_outermost_atoms_Å": -3.13, "nearest_neighbours_Å": {"Al": [1.78, 1.81]}, "bader_charge_e": -0.99, "largest_move_of_a_film_atom_Å": 0.39, "strain_energy_of_the_film_without_its_guests_on_the_structures_mesh_eV": 2.34, "wavenumbers_cm-1": "255 265 497", "it_and_its_neighbours_Å": "F 0.00 0.00 -3.13; Al 1.16 0.38 -1.83; Al -1.17 -0.42 -4.45"}}}, "barriers": {"rates": "By transition-state theory for one atom, at kT/h over the highest in free energy of the top and the two states, with no tunnelling or count of equivalent paths. Only that atom vibrates, harmonically and as in rev-vdW-DF2, with modes under 50 cm⁻¹ raised to that. At a top it has the two modes across its own motion.", "°C": [200, 300, 400], "from the face to the deep state": {"route": "PET-MAD's route has 2 saddles, of which DFT tried the highest 2. DFT tried the tops of 2 routes.", "inward": {"barrier_eV": {"rev-vdW-DF2": 4.81, "RPBE": 5.04, "BEEF-vdW": 4.98, "r²SCAN+rVV10": 5.15, "range": "0.34 eV, 7% of their mean size"}, "rev-vdW-DF2_zero_point_change_to_the_top_eV": 0.01, "rev-vdW-DF2_prefactor_at_300_°C_per_s": "3.0e+11", "log10_rate_constant_per_s": {"rev-vdW-DF2": [-39.8, -30.9, -24.6], "RPBE": [-42.4, -33.0, -26.4], "BEEF-vdW": [-41.7, -32.4, -25.9], "r²SCAN+rVV10": [-43.5, -33.9, -27.2], "range": [3.7, 3.0, 2.6]}}, "outward": {"barrier_eV": {"rev-vdW-DF2": 0.29, "RPBE": 0.32, "BEEF-vdW": 0.38, "r²SCAN+rVV10": 0.41, "range": "0.12 eV, 34% of their mean size"}, "rev-vdW-DF2_zero_point_change_to_the_top_eV": -0.01, "rev-vdW-DF2_prefactor_at_300_°C_per_s": "4.7e+12", "log10_rate_constant_per_s": {"rev-vdW-DF2": [9.7, 10.2, 10.6], "RPBE": [9.4, 10.0, 10.4], "BEEF-vdW": [8.7, 9.4, 9.9], "r²SCAN+rVV10": [8.4, 9.1, 9.7], "range": [1.3, 1.1, 0.9]}}, "top_in_rev-vdW-DF2": {"depth_Å": 2.71, "height_over_the_clean_face's_outermost_atoms_Å": -2.9, "nearest_neighbours_Å": {"Al": [1.85, 2.22, 2.25], "Rh": [2.07, 2.1]}, "bader_charge_e": -0.96, "largest_move_of_a_film_atom_Å": 0.72, "strain_energy_of_the_film_without_its_guests_on_the_structures_mesh_eV": 2.58, "wavenumbers_cm-1": "346 493", "it_and_its_neighbours_Å": "F 0.00 0.00 -2.90; Al 0.41 1.54 -1.97; Rh -1.44 -0.89 -1.71; Rh 1.18 0.02 -4.64; Al 1.43 -1.47 -2.05; Al -1.60 0.73 -4.31"}, "minima_on_its_two_sides_in_rev-vdW-DF2": {"outer": {"is": "deep", "depth_Å": 2.51, "eV_against_the_top_on_the_structures_mesh": -0.16}, "inner": {"is": "deep", "depth_Å": 2.79, "eV_against_the_top_on_the_structures_mesh": -0.28}}}}, "doubts": ["Some of these results are doubtful; see the notes after them."], "notes_on_the_results": {"doubts": ["The state on the face has an imaginary mode, of 126i cm⁻¹, so a lower structure may lie near."]}, "run_times": ["rev-vdW-DF2 single points on a crystal at several volumes in VASP (2 atoms): 419 s on 16 vCPUs (AMD EPYC).", "RPBE single points on a crystal at several volumes in VASP (2 atoms): 27 s on 16 vCPUs (AMD EPYC).", "BEEF-vdW single points on a crystal at several volumes in VASP (2 atoms): 402 s on 16 vCPUs (AMD EPYC).", "r²SCAN+rVV10 single points on a crystal at several volumes in VASP (2 atoms): 111 s on 16 vCPUs (AMD EPYC).", "a search with the learned potential PET-MAD, 5 runs (72 to 73 atoms): 23 to 396 s each on 16 vCPUs (AMD EPYC, Intel Xeon).", "rev-vdW-DF2 relaxation of a slab in VASP, with the learned potential PET-MAD choosing the steps, 12 runs (72 to 73 atoms): 776 to 3,947 s each on 16 vCPUs (AMD EPYC, Intel Xeon).", "rev-vdW-DF2 single point on a slab in VASP, with Bader's charges by critic2, 6 runs (72 to 73 atoms): 408 to 899 s each on 16 vCPUs (AMD EPYC, Intel Xeon).", "RPBE, BEEF-vdW and r²SCAN+rVV10 single points on a slab in VASP, 4 runs (72 to 73 atoms): 2,268 to 5,314 s each on 16 vCPUs (AMD EPYC, Intel Xeon).", "rev-vdW-DF2 test for spin in VASP (72 atoms): 9,857 s on 16 vCPUs (AMD EPYC).", "rev-vdW-DF2 test for spin, force constants of a guest, and single point without it in VASP, 3 runs (73 atoms): 2,465 to 8,826 s each on 16 vCPUs (AMD EPYC, Intel Xeon).", "rev-vdW-DF2 search for a saddle in VASP, with the learned potential PET-MAD choosing the steps, 3 runs (73 atoms): 1,738 to 3,629 s each on 16 vCPUs (AMD EPYC, Intel Xeon).", "rev-vdW-DF2 relaxations from a saddle's two sides in VASP, with the learned potential PET-MAD choosing the steps (73 atoms): 3,471 s on 16 vCPUs (AMD EPYC).", "rev-vdW-DF2 relaxation of a molecule, and its single points in four functionals, in VASP, 2 runs (2 atoms): 132 to 278 s each on 16 vCPUs (AMD EPYC, Intel Xeon)."]}